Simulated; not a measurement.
{"formula": "Ti4RhIn3", "space_group": "P4/mmm", "property": "electric field gradients and quadrupole couplings", "method": {"name": "r²SCAN", "program": "dft", "known_error": "In our tests on 74 crystals, none a known magnet or with a U, 83 quadrupole couplings lay typically 10% from the measured ones, but small ones can be far off, and in four salts with nearly degenerate d orbitals Fe's Mössbauer splittings were mostly 1.6 to 3 times too large."}, "notes": ["The gradients are for atoms at rest. Vzz is the tensor's principal value of largest size. A coupling is the size of eQVzz/h, for the isotope's tabulated quadrupole moment Q (Stone, IAEA, INDC(NDS)-0833, 2021). A site's number counts its element's sites in the structure's order.", "Spin–orbit coupling is left out, which can move the gradients at and beside In. In our tests it moved some heavy elements' by next to nothing, and Bi's in Bi₂Se₃ by over half.", "The gradients are those of the magnetic state, whose order, uneven filling of the orbitals or slight distortion can give a site a gradient or an asymmetry that the structure's symmetry forbids. Where it makes a site's atoms differ, the largest is given. An NQR line leaves out the hyperfine field of that order, which would split it.", "The remaining notes are on the crystal's structure and ground state.", "r²SCAN can give a metal moments that are too large, or that the real one lacks, and can choose the wrong order."], "caution": "Some of these results are doubtful; see the notes after them.", "values": {"sites": {"Ti1": {"Vzz_1e21_V_per_m2": 0.7, "asymmetry": 0.0, "isotope": "49Ti", "quadrupole_coupling_size_MHz": 4.2, "highest_NQR_line_MHz": 0.901}, "Ti2": {"Vzz_1e21_V_per_m2": 2.76, "asymmetry": 0.0, "isotope": "49Ti", "quadrupole_coupling_size_MHz": 16.5, "highest_NQR_line_MHz": 3.53}, "Rh": {"Vzz_1e21_V_per_m2": 1.0, "asymmetry": 0.0}, "In1": {"Vzz_1e21_V_per_m2": -13.0, "asymmetry": 0.0, "Vzz_axis": "along c", "isotope": "115In", "quadrupole_coupling_size_MHz": 243, "highest_NQR_line_MHz": 40.5}, "In2": {"Vzz_1e21_V_per_m2": -12.2, "asymmetry": 0.0, "Vzz_axis": "along c", "isotope": "115In", "quadrupole_coupling_size_MHz": 227, "highest_NQR_line_MHz": 37.9}}}, "structure": {"cell": {"a": 2.947, "c": 16.579}, "sites": [["Ti", "2g", 0, 0, 0.1023], ["Ti", "2g", 0, 0, 0.3699], ["Rh", "1c", 0.5, 0.5, 0], ["In", "1d", 0.5, 0.5, 0.5], ["In", "2h", 0.5, 0.5, 0.238]], "relaxed_in": "r²SCAN", "starting_structure": "a calculated one from the Alexandria database"}, "ground_state": {"method": "r²SCAN", "program": "dft", "energy_above_hull_meV_per_atom": 33, "magnetic_order": "antiferromagnetic"}, "notes_on_the_results": {"notes": ["By Löwdin's projections, In1's p orbital along the axis of Vzz holds 1.04 electrons, and the two across it 0.76 each on average; In2's p orbital along the axis of Vzz holds 1.04 electrons, and the two across it 0.77 each on average. These counts move charge from anions to cations, so they compare only between sites with like neighbours, and to about 0.03 electron. In our tests such counts followed large changes of a gradient, but not always those of about 10%.", "At Ti1, Ti2 and Rh, a coarser mesh of k-points may change the gradient by up to a quarter, or by 0.04 × 10²¹ V/m² where it is small."]}, "run_times": {"this_property": ["r²SCAN single point with electric field gradients, 2 runs (8 atoms, spin-polarised): 81 s (1,350 k-points) and 2.1 min (2,904 k-points) on 16 vCPUs (AMD EPYC).", "r²SCAN single point (8 atoms, 576 k-points, spin-polarised): 3.0 min on 4 vCPUs (AMD EPYC).", "Together these used 68 vCPU-minutes."]}}